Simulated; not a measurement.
{"formula": "CdMn3Cl8", "space_group": "R-3m", "property": "relaxed structure and formation energy", "method": {"name": "r²SCAN+U+rVV10 (U = 1.7 eV on Mn)", "program": "dft", "known_error": "On oxides and halides with a U in our tests, it missed measured formation enthalpies by 0.03 eV per atom and volumes by 2% on average. Its competing phases and elements may have used any of our builds. Put on one zero, their energies agreed within 0.13 meV per atom in nine of ten, but about one magnetic run in fifty ended in another state."}, "notes": ["The hull is built from a list of measured and predicted phases of these elements, in the same method. Most of those were relaxed by a learned potential and then loosely by DFT, which in a few left the potential's cell as it was.", "The energies of the metals with a U, and of O₂, F₂ and Cl₂, each have a shift that is fitted to measured formation enthalpies.", "A label such as Cl1 counts that element's sites, in the structure's order.", "The formation energy is relative to hcp Cd, Mn's fitted energy and Cl₂'s fitted energy.", "Its gap is called direct or indirect in the zone of the magnetic cell, which is twice as large as the crystal's primitive cell and folds its bands.", "In our tests on five chlorides and bromides, the gap in r²SCAN with a U was up to 1.5 eV too narrow.", "r²SCAN+U+rVV10 can choose the wrong magnetic order, or give one to a crystal that really has none."], "structure": {"cell": {"a": 7.459, "c": 17.439}, "sites": [["Cd", "3a", 0, 0, 0], ["Mn", "9e", 0.5, 0, 0], ["Cl", "6c", 0, 0, 0.2538], ["Cl", "18h", 0.1621, 0.8379, 0.5861]], "relaxed_in": "r²SCAN+U+rVV10 (U = 1.7 eV on Mn)", "before_relaxation": {"source": "a calculated one from the Alexandria database", "space_group": "C2/m", "cell": {"a": 13.041, "b": 7.529, "c": 7.745, "beta": 124.69}, "sites": [["Cd", "2a", 0, 0, 0], ["Mn", "2b", 0, 0.5, 0], ["Mn", "4e", 0.25, 0.25, 0], ["Cl", "4i", 0.2473, 0, 0.2204], ["Cl", "4i", 0.2602, 0, 0.784], ["Cl", "8j", 0.0119, 0.2591, 0.7796]]}}, "values": {"formation_energy_eV_per_atom": -1.562, "energy_above_hull_meV_per_atom": 3, "band_gap_eV": 3.75, "gap_is_direct": true, "least_direct_gap_eV": 3.75, "density_g_per_cm3": 3.32, "volume_Å3_per_atom": 23.34, "magnetic_order": "antiferromagnetic", "kind_of_order_is_decided_in_this_method": true, "net_moment_μB_per_formula_unit": 0.0, "dimensions_of_bonding": 2, "is_polar": false, "nearest_neighbours_Å": {"Mn–Cl": 2.55, "Cd–Cl": 2.62}, "neighbours": {"Cd": "6 Cl at 2.62 Å [CdCl₆ octahedron, angles 86 to 94°]", "Mn": "6 Cl (4 at 2.55 and 2 at 2.56 Å) [MnCl₆ octahedron, angles 86 to 94°]", "Cl1": "3 Mn at 2.56 Å", "Cl2": "2 Mn at 2.55 Å and 1 Cd at 2.62 Å"}, "shortest_distances_of_other_pairs_Å": {"Cd–Mn": 3.73, "Mn–Mn": 3.73}, "lowest_mixture_of_other_formulas": [{"formula": "MnCl2", "space_group": "R-3m", "share_of_atoms": 0.75, "formation_energy_eV_per_atom": -1.635, "structure_is_from": "the Materials Project"}, {"formula": "CdCl2", "space_group": "R-3m", "share_of_atoms": 0.25, "formation_energy_eV_per_atom": -1.354, "structure_is_from": "the Materials Project"}], "energy_above_that_mixture_meV_per_atom": 3}, "notes_on_the_results": {"notes": ["DFT reaches this structure both by itself and after a learned potential has taken the relaxation's first steps. No distortion of lower symmetry was looked for, except any that an order of spins or orbitals brings, so the crystal may be unstable against one.", "The crystal's relaxation began in space group C2/m with 12 atoms in the primitive cell, and ended within 0.03 Å of the higher symmetry of space group R-3m.", "Through its 6 Cl, Cd shares edges with 6 Mn. Through its 6 Cl, Mn shares edges with 2 Cd and 4 Mn.", "The strongest bonds, judged by their lengths, form layers, and the shortest contact between those is Cl–Cl at 3.66 Å.", "No other structure of this formula was found to lie lower.", "Occupations of the d shells' natural orbitals, out of 1 for each spin, with U = 1.7 eV on Mn: Mn, majority 1.00 × 5 and minority 0.10, 0.09, 0.02 × 3."]}, "run_times": {"relaxation_and_ground_state": ["The learned potential PET-OMat, first guess at the structure, which DFT may not use (12 atoms): 9 s on 4 vCPUs (AMD EPYC).", "r²SCAN+U+rVV10 single point, 5 runs (12 atoms, spin-polarised): from 11 s (36 k-points, light settings) to 14 s (3×3×3 k-mesh) on 4 vCPUs (AMD EPYC), summing to 60 s.", "r²SCAN+U+rVV10 single point, 12 runs (spin-polarised, light settings): from 6 s (12 atoms, 36 k-points) to 27 s (12 atoms, 108 k-points) on 16 vCPUs, summing to 2.4 min.", "r²SCAN+U+rVV10 relaxation, 9 runs (spin-polarised): from 7 s (12 atoms, 36 k-points, 2 steps) to 38 s (24 atoms, 72 k-points, 2 steps) on 16 vCPUs, summing to 2.2 min.", "r²SCAN+U+rVV10 single point with band energies, 2 runs (24 atoms, 72 k-points, spin-polarised): 15 s (bands at 12 k-points) and 50 s (bands at 60 k-points) on 16 vCPUs (AMD EPYC).", "Together these used 95 vCPU-minutes."]}}